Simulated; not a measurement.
{"series": "W–F pairs in conductors", "what_changes": "the host", "about": "These values are gathered from the members' own records, and the series may have further members that aren't given here. A pair of members is compared in the methods that have both. The methods disagree on it if two put it in opposite orders, each by more than any stated margin, and it's otherwise too close to tell if one is within that margin. Signs are counted likewise. A percentage is null where the mean size is within the margin. Agreement between methods doesn't show that they're right.", "quantities": [{"quantity": "the greatest binding energy among the forms calculated, positive where the two attract, in eV", "methods_and_checks": ["Plane-wave PAW DFT in VASP 6.6.1, at 0 K and with no zero-point energy, in one periodic supercell of the ideal crystal. The learned potential PET-MAD proposed starts, and r²SCAN relaxed them. PBEsol and RPBE are single points on those structures, scaled to each one's own volume, and might themselves prefer others. All three share r²SCAN's corrections for a denser k-mesh and for elastic images. Against five measured pairs of substitutional metals in Cu and Ag, r²SCAN's mean error is 0.03 eV (29%), and it missed our mark on their differences, so close members may be out of order. It binds six measured pairs with interstitial guests in Nb and Ta 8 to 80% too weakly, which met our mark for two interstitials, and missed it for an interstitial with a substitutional guest. Compounds haven't been checked. In three tests in Al and Cu, a larger cell moved r²SCAN's values by 0.001 to 0.08 eV (2 to 60%)."], "members": [{"member": "Cu, with W (in place of Cu) and F (in place of Cu)", "note": "r²SCAN's are 2.07 Å apart.", "r²SCAN": 0.165, "PBEsol": 0.202, "RPBE": 0.175}, {"member": "Mo, with W (in place of Mo) and F (off-centre in a vacancy of Mo)", "note": "r²SCAN's are 4.17 Å apart. Its own record lists doubts.", "r²SCAN": 0.008, "PBEsol": 0.008, "RPBE": 0.007}], "agreement": {"margin": 0.02, "all methods": {"on_each_member's_sign": {"agree": 1, "disagree": 0, "too_close_to_tell": 1}, "on_each_pair's_order": {"agree": 1, "disagree": 0}}, "PBEsol against r²SCAN": {"on_each_member's_sign": {"agree": 1, "disagree": 0, "too_close_to_tell": 1}, "on_each_pair's_order": {"agree": 1, "disagree": 0}, "mean_difference": 0.0185, "mean_absolute_difference_as_percent_of_the_mean_size": 21.4, "mean_absolute_difference_in_changes_between_members_as_percent_of_their_mean_size": 23.6}, "RPBE against r²SCAN": {"on_each_member's_sign": {"agree": 1, "disagree": 0, "too_close_to_tell": 1}, "on_each_pair's_order": {"agree": 1, "disagree": 0}, "mean_difference": 0.0045, "mean_absolute_difference_as_percent_of_the_mean_size": 6.4, "mean_absolute_difference_in_changes_between_members_as_percent_of_their_mean_size": 7.0}}}, {"quantity": "the binding energy of the closest form calculated (r²SCAN's lowest of any within 0.15 Å of the least distance), positive where the two attract, in eV", "methods_and_checks": ["Plane-wave PAW DFT in VASP 6.6.1, at 0 K and with no zero-point energy, in one periodic supercell of the ideal crystal. The learned potential PET-MAD proposed starts, and r²SCAN relaxed them. PBEsol and RPBE are single points on those structures, scaled to each one's own volume, and might themselves prefer others. All three share r²SCAN's corrections for a denser k-mesh and for elastic images. Against five measured pairs of substitutional metals in Cu and Ag, r²SCAN's mean error is 0.03 eV (29%), and it missed our mark on their differences, so close members may be out of order. It binds six measured pairs with interstitial guests in Nb and Ta 8 to 80% too weakly, which met our mark for two interstitials, and missed it for an interstitial with a substitutional guest. Compounds haven't been checked. In three tests in Al and Cu, a larger cell moved r²SCAN's values by 0.001 to 0.08 eV (2 to 60%)."], "members": [{"member": "Cu, with W (in place of Cu) and F (in place of Cu)", "note": "r²SCAN's are 2.07 Å apart.", "r²SCAN": 0.165, "PBEsol": 0.202, "RPBE": 0.175}, {"member": "Mo, with W (in place of Mo) and F (off-centre in a vacancy of Mo)", "note": "r²SCAN's are 2.35 Å apart. Its own record lists doubts.", "r²SCAN": -0.168, "PBEsol": -0.138, "RPBE": -0.146}], "agreement": {"margin": 0.02, "all methods": {"on_each_member's_sign": {"agree": 2, "disagree": 0}, "on_each_pair's_order": {"agree": 1, "disagree": 0}}, "PBEsol against r²SCAN": {"on_each_member's_sign": {"agree": 2, "disagree": 0}, "on_each_pair's_order": {"agree": 1, "disagree": 0}, "mean_difference": 0.0335, "mean_absolute_difference_as_percent_of_the_mean_size": 20.1, "mean_absolute_difference_in_changes_between_members_as_percent_of_their_mean_size": 2.1}, "RPBE against r²SCAN": {"on_each_member's_sign": {"agree": 2, "disagree": 0}, "on_each_pair's_order": {"agree": 1, "disagree": 0}, "mean_difference": 0.016, "mean_absolute_difference_as_percent_of_the_mean_size": 9.6, "mean_absolute_difference_in_changes_between_members_as_percent_of_their_mean_size": 3.6}}}]}